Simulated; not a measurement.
{"formula": "YInF6", "space_group": "Fm-3m", "property": "point defect", "of": {"defect": "interstitial H"}, "method": {"name": "DD-RSH-CAM supercell at one k-point, with the atoms held where r²SCAN left them after a search in PBEsol, and corrected for its size", "program": "VASP 6.6.1, with our DFT code for the band gap and the permittivities, and pydefect 0.10.1 for the correction", "known_error": "Hydrogen's levels were 0.13 eV from measured ones on average in eight semiconductors, though in wide gaps it came out deep where a shallow state is also seen."}, "notes": ["Charges from +1 to −1 were calculated, in a supercell of 48 atoms whose images lie 10.4 Å apart. There, at one mean-value k-point, away from Γ, VASP relaxed eight defect structures with PBEsol, and then, with r²SCAN, the best at each charge that the defect held. A relaxation stops, often at its first step in the second functional, once it is predicted to gain under 4 meV more in the first or 8 meV in the second, and that gain is counted. One that runs out of steps may have up to 50 meV left. The size correction (after Kumagai and Oba) uses a static permittivity of 5.5.", "Only its likeliest places were calculated, so a lower one may have been missed. Only the nearest neighbours are listed, so longer bonds may be left out.", "In our tests on seven alkali halides, DD-RSH-CAM's gap was within 0.45 eV of the measured one in five, and 0.8 and 1.3 eV too wide in the two fluorides. So this gap may be too wide, and levels may lie nearer one edge or both than is given.", "The remaining notes are on the crystal's structure and ground state.", "The gap of a halide in r²SCAN is typically 25 to 35% too narrow, by our tests."], "caution": "Some of these results are doubtful; see the notes after them.", "values": {"host_band_gap_eV": 13.28, "stable_charges": [1, -1], "transition_levels": [{"charges": "+1/-1", "above_valence_band_eV": 9.47, "below_conduction_band_eV": 3.8}]}, "structure": {"cell": {"a": 8.488}, "sites": [["Y", "4a", 0, 0, 0], ["In", "4b", 0.5, 0.5, 0.5], ["F", "24e", 0.2558, 0, 0]], "relaxed_in": "r²SCAN", "starting_structure": "a calculated one from the Alexandria database"}, "ground_state": {"method": "r²SCAN", "program": "our DFT code", "energy_above_hull_meV_per_atom": 53, "magnetic_order": "none"}, "notes_on_the_results": {"notes": ["VASP then ran DD-RSH-CAM on three of the defect's structures and on the perfect cell, with the atoms held. Those are the states that were stable in r²SCAN or might become so, and the hybrid hasn't tested any other charge. The valence-band top is the perfect cell's highest level, moved by r²SCAN's step from its k-point to the true top, and the gap of 13.3 eV is DD-RSH-CAM's by our DFT code. DD-RSH-CAM's share of exact exchange falls from 100% at short range to 52% at long range, which is the inverse of the crystal's electronic permittivity, and is half way between at 0.4 Å.", "As the Fermi level rises through the gap, the defect's charge goes from +1 to −1. (+1/−1) lies 9.47 eV above the valence-band top and 3.80 eV below the conduction-band bottom. It takes more than one electron at once (negative U), and there the charge 0 lies 0.90 eV higher.", "Counting from the valence-band top, the study from r²SCAN's energies, in HSE06's gap of 8.3 eV, has (+1/−1) at 5.87 eV. That puts (+1/−1) 2.42 eV below HSE06's conduction-band bottom.", "At a charge of +1, it has 2 F at 1.10 to 1.23 Å. At a charge of −1, it has 1 In at 1.72 Å, and 3 F atoms have moved 0.7 to 0.8 Å away from it.", "At a charge of +1, DD-RSH-CAM leaves a force of 1.1 eV/Å, net of any in the perfect cell, on an atom, so that state might gain up to some tenths of an eV by relaxing.", "At a charge of −1 at least one starting structure didn't settle, or rearranged the whole cell, and is left out."]}, "run_times": {"this_property": ["Our DFT code, r²SCAN DFPT permittivity and Born charges with their ground state (8 atoms, 4×4×4 k-mesh, further k-points of its own for the field's response): 16 s on 4 vCPUs (AMD EPYC).", "Our DFT code, RPA@r²SCAN dielectric matrix at one q-point with its ground state (8 atoms, 4 k-points, 638 empty bands, 150 eV screening cutoff): 6 s on 16 vCPUs (Intel Xeon).", "Our DFT code, DD-RSH-CAM single point (8 atoms, 3×3×3 k-mesh): 10 s on 16 vCPUs (Intel Xeon).", "Our DFT code, r²SCAN single point (8 atoms, 4×4×4 k-mesh): 7 s on 4 vCPUs (Intel Xeon).", "Our DFT code, HSE06 single point (8 atoms, 3×3×3 k-mesh): 4 s on 16 vCPUs (AMD EPYC).", "Our DFT code, r²SCAN single point with band energies (8 atoms, 5×5×5 k-mesh, bands at 4 k-points): 8 s on 4 vCPUs (Intel Xeon).", "Our DFT code, r²SCAN DFPT Γ-point phonons, permittivity and Born charges with their ground state (8 atoms, 4×4×4 k-mesh, further k-points of its own for the field's response): 26 s on 4 vCPUs (AMD EPYC).", "pydefect, finite-size charge corrections, 10 runs: 2 to 3 s each on 4 vCPUs (Intel Xeon), summing to 24 s.", "Its runs, timed or not, include those on the perfect crystal, and the semilocal search for the defect's structures."]}}